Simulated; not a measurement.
{"formula": "La2Pt6Sn", "space_group": "C2/m", "property": "optical response and colour of a metal", "method": {"name": "r²SCAN", "program": "dft", "known_error": "In our tests on 21 metals, its reflectance near 633 nm missed the measured one by 4 percentage points in the median, but by 19 to 28 in copper, TiN and AuAl₂, and in an earlier test by 38 in VN."}, "notes": ["The spectrum is that of independent particles, without local fields or spin–orbit coupling. The free electrons' damping isn't calculated, but taken as 0.1 eV. The transitions between bands are smeared by 0.1 eV, and their lifetimes, which would smooth peaks and dips, are left out.", "A reflectance is a flat surface's at normal incidence, and the colour is that of its mirror reflection in daylight. They and ε are means over polarisations. The film is free-standing and has that mean ε, and the sunlight is AM1.5G. The sphere is far smaller than the wavelength, and a value for a range is a mean over photon energy.", "r²SCAN misplaces the f levels of La, so the transitions from or to them are unreliable.", "The lowest plasmon is taken as the first energy at which ε₁ rises through zero with an ε₂ under 2, or under 5 if that zero is sharp. The strongest peak of energy loss can lie far higher. Over 8 eV ε₁ often grazes zero, so the plasmon can be many eV wide, and another zero could have counted. Its energy hasn't been tested against measurement."], "structure": {"cell": {"a": 9.945, "b": 5.764, "c": 6.483, "beta": 103.48}, "sites": [["La", "4i", 0.3608, 0, 0.1649], ["Pt", "4i", 0.1195, 0, 0.6781], ["Pt", "8j", 0.14, 0.2604, 0.3194], ["Sn", "2a", 0, 0, 0]], "relaxed_in": "r²SCAN", "starting_structure": "a calculated one from the Alexandria database"}, "values": {"unscreened_plasma_energy_of_free_electrons_eV": 3.24, "least_unscreened_plasma_energy_over_polarisations_eV": 2.97, "polarisation_of_plasmon_and_onset": "in the direction in which the crystal conducts best", "lowest_plasmon_eV": 12.16, "interband_onset_eV": null, "reflectance_percent": {"450 nm": 48, "550 nm": 52, "633 nm": 57, "650 nm": 58}, "permittivity_at_633_nm": {"ε1": -2.0, "ε2": 22}, "interband_ε2": {"0.5 eV": 46, "0.75 eV": 33, "1 eV": 33, "1.25 eV": 33, "1.5 eV": 30, "2 eV": 21, "3 eV": 13, "5 eV": 8.8}, "plasmonic_quality_−ε1/ε2_at_633_nm": 0.09, "colour_CIELAB": {"L*": 78, "a*": 2, "b*": 4, "C*": 5}, "sunlight_absorbed_by_an_opaque_piece_percent": 44, "daylight_through_a_10_nm_film_percent": 24, "width_of_hyperbolic_range_eV": 0.0, "absorption_of_a_small_sphere_in_water_um2_per_um3": {"400 to 700 nm": 15, "700 to 1350 nm": 4.3}, "mean_interband_ε2_from_800_to_2500_nm": 34}, "ground_state": {"method": "r²SCAN", "program": "dft", "energy_above_hull_meV_per_atom": 34, "magnetic_order": "none"}, "notes_on_the_results": {"notes": ["The free electrons' plasma energy is 3.24 eV (3.6 at 47° from a, 3.1 along b and 3.0 at 33° from c). The plasmon is given for light polarised in the direction in which the crystal conducts best. That polarisation's ε₁ first rises through zero at 0.87 eV, but with an ε₂ of 40 that is too damped to count as a plasmon. The lowest zero that is sharp, or has little loss, is the plasmon at 12.16 eV.", "For light polarised in the direction in which the crystal conducts best, the ε₂ of the transitions between bands is already over 1 at 0.3 eV, the lowest energy that is looked at, so no onset is given. A clear window, in which it stays under 1 just above the plasmon, is looked for only where the plasmon lies under 5 eV.", "At 633 nm, by axis, ε is −5.8 + 19i at 3° from a, −0.67 + 27i along b and 0.38 + 21i nearly perpendicular to the ab plane. Depending on the polarisation, the reflectance runs from 55 to 59%, a contrast of 4 points.", "The absorption of a small sphere of it in water has no strong, clear peak between 0.5 and 5 eV, but rises to 55 μm² per μm³ by 5 eV. The sphere's plasmon needs ε₁ near −3.5 and a small ε₂.", "From 1.16 eV to 4.65 eV, ε₁ is negative for one polarisation and positive for another, and that is the widest of several such stretches. But to count as hyperbolic it has to be larger in size than ε₂ in both, and no such range is 0.05 eV wide. Within that stretch it comes nearest at 1.71 eV, where ε is −4.9 + 26i at 11° from a and 6.2 + 32i along b."]}, "run_times": {"this_property": ["r²SCAN single point with independent-particle optics (9 atoms, 384 k-points, 180 bands, k·p interpolation between the k-points): 91 s on 16 vCPUs (AMD EPYC)."]}}